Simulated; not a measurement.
{"material": "amorphous Nb₅₀Ti₅₀ oxide", "family": "optical oxide films and glasses", "design": {"base": "Nb", "second": "Ti", "second_percent": 50, "third": null, "third_percent": 0, "fourth": null, "fourth_percent": 0}, "nominal_atomic_percent": {"Nb": 15.38, "O": 69.23, "Ti": 15.38}, "method": "One cell of this glass, which learned potentials quenched from the melt and DFT then relaxed. One cell's values scatter about the glass's. Springs kept the hot anions from pairing. So fast a quench leaves more disorder than a real glass has, and the composition may really crystallise or unmix. VASP then calculated the cells in r²SCAN+rVV10 at one k-point, without spin. A cell counts as relaxed if no force is over 0.15 eV/Å. A learned potential proposes how the ions follow a strain or a field, and directions in which it slides are pinned. That can leave one cell's modulus a fifth too high. The moduli are Voigt's averages, an upper bound. Neighbours are counted within 1.32 times the cation's usual distance to its three nearest anions, and their means are over the cations. The mean bond length averages each kind of bond's median. The formation energy is from the elements' crystals and molecules, whose runs had their own cutoff and k-meshes, with no correction. The electrons' responses are plain r²SCAN's. The spectrum is of independent electrons on a finer mesh, with the empty bands raised by HSE06's shift. Tauc's line is fitted where α is 30,000 to 200,000 per cm, and no gap is given where it ends well below the cells' lowest transitions. The index is at 633 nm, from ε∞ in a finite field, with that spectrum's dispersion.", "check_against_measurements": {"summary": "Against measurements on dense films and bulk glasses of oxides and oxynitrides, this method's mean error, and its root-mean-square error in a change, were: density 1% low and 5% (45 cases); Young's modulus 18% low and 21% (29 cases); index 1% high and 3% (34 cases); dielectric constant κ 3% low and 37% (76 cases); Tauc gap 13% low and 23% (31 cases, and 1 with no value). Over amorphous materials of all sorts, they were 1% high and 2% for 50 bond lengths, and 1% high and 13% for 53 coordination numbers. No formation energy or thermal conductivity was compared.", "properties": {"density": {"bar": "met", "least_change_taken_as_resolved": "12%"}, "Young's modulus": {"bar": "missed, with an error in a change of 21% (23% among films), against a bar of 11% and 64% for predicting no change", "least_change_taken_as_resolved": "26%"}, "refractive index": {"bar": "missed, with an error in a change of 4.1% among films, against a bar of 3.5% and 19% for predicting no change", "least_change_taken_as_resolved": "7%"}, "dielectric constant κ": {"bar": "missed, with an error in a change of 37% (45% among films), against a bar of 15% and 90% for predicting no change", "least_change_taken_as_resolved": "57%"}, "Tauc gap": {"bar": "missed, with an error in a change of 23%, against a bar of 9% and 39% for predicting no change", "least_change_taken_as_resolved": "26%"}, "mean bond length": {"bar": "missed, with an error in a change of 2.7% among films, against a bar of 2% and 22% for predicting no change", "least_change_taken_as_resolved": "4%"}, "mean coordination number": {"bar": "missed, with an error in a change of 13% (15% among films), against a bar of 10% and 69% for predicting no change", "least_change_taken_as_resolved": "17%"}}}, "atoms_in_the_cell": {"Nb": 16, "O": 72, "Ti": 16}, "density_g_per_cm3": 4.265, "youngs_modulus_gpa": 92.416, "mean_coordination": 5.531, "mean_bond_length_angstrom": 1.945, "formation_energy_ev_per_atom": -3.043, "static_dielectric_constant": 30.198, "refractive_index": 2.328, "tauc_gap_ev": 4.011, "bulk_modulus_gpa": 77.189, "shear_modulus_gpa": 35.532, "electronic_dielectric_constant": 5.101, "hse06_gap_between_levels_at_gamma_ev": 4.115, "failures": [], "structure_from_the_learned_potential": {"cubic_cell_side_angstrom": 10.956, "positions_angstrom": {"Nb": [[0.984, 5.35, 3.143], [4.342, 5.495, 8.82], [8.082, 9.537, 1.567], [3.376, 4.133, 1.041], [8.099, 9.647, 4.663], [10.427, 7.293, 5.089], [0.273, 10.776, 4.534], [0.926, 1.316, 1.572], [1.647, 3.52, 7.334], [4.783, 8.124, 2.122], [1.677, 0.347, 9.078], [7.18, 2.264, 4.723], [4.543, 0.805, 2.59], [7.239, 7.089, 6.704], [9.601, 6.865, 0.62], [9.249, 0.952, 7.543]], "O": [[5.364, 3.995, 8.396], [8.52, 10.695, 2.953], [5.247, 1.384, 0.849], [10.881, 7.114, 6.953], [6.044, 9.951, 9.452], [4.298, 1.392, 4.41], [9.123, 6.394, 4.107], [1.84, 9.353, 9.075], [0.3, 2.769, 6.131], [2.922, 4.956, 7.58], [9.744, 0.247, 5.653], [7.833, 2.25, 6.977], [0.032, 0.324, 8.125], [8.29, 8.135, 10.724], [8.07, 10.943, 0.331], [4.592, 9.081, 7.62], [8.907, 3.04, 4.643], [1.284, 8.46, 0.411], [7.216, 0.401, 5.078], [4.229, 3.095, 2.603], [2.625, 10.735, 7.375], [3.002, 7.406, 6.086], [6.567, 9.043, 5.912], [1.771, 0.662, 5.095], [0.328, 5.311, 4.964], [5.275, 0.694, 7.061], [7.448, 8.511, 3.312], [1.624, 2.362, 8.69], [1.025, 7.344, 3.751], [3.708, 9.91, 5.18], [6.967, 4.248, 3.184], [3.2, 7.361, 8.9], [4.337, 7.568, 3.987], [5.86, 3.073, 5.679], [6.276, 8.834, 0.944], [0.072, 1.623, 3.452], [1.156, 0.341, 10.894], [3.534, 1.026, 9.472], [1.87, 3.602, 3.951], [1.926, 2.863, 1.007], [7.169, 8.167, 8.231], [0.581, 10.383, 2.551], [2.701, 5.413, 2.171], [3.21, 4.858, 10.24], [3.91, 9.844, 10.899], [6.296, 1.607, 9.299], [8.383, 5.924, 1.524], [4.037, 4.915, 4.839], [1.149, 9.193, 5.426], [10.009, 9.06, 4.205], [5.653, 6.652, 9.816], [5.248, 4.255, 0.669], [10.651, 4.17, 2.703], [2.769, 0.736, 2.195], [5.917, 6.62, 2.321], [9.796, 8.62, 1.604], [0.246, 6.494, 1.609], [3.838, 7.346, 0.757], [5.09, 10.027, 2.761], [3.086, 2.567, 6.254], [5.376, 6.432, 7.163], [10.183, 1.784, 0.903], [0.148, 4.528, 8.021], [6.475, 1.756, 2.996], [9.23, 1.935, 9.19], [8.088, 10.587, 7.796], [6.531, 6.408, 4.975], [2.706, 8.806, 2.643], [8.404, 5.768, 7.332], [8.749, 8.138, 5.939], [10.033, 6.256, 9.866], [7.701, 3.022, 0.646]], "Ti": [[6.293, 3.229, 1.733], [6.57, 8.19, 10.039], [6.174, 10.01, 7.495], [10.693, 3.188, 4.437], [3.549, 3.22, 4.465], [4.988, 0.43, 10.225], [3.484, 0.608, 5.993], [7.372, 6.017, 3.245], [2.901, 8.713, 7.528], [10.105, 5.938, 8.083], [2.724, 8.577, 4.538], [2.895, 8.44, 10.477], [8.662, 1.692, 10.881], [4.571, 6.444, 5.454], [6.099, 2.374, 7.707], [0.884, 8.56, 2.103]]}}, "structure_relaxed_by_dft": {"cubic_cell_side_angstrom": 10.984, "positions_angstrom": {"Nb": [[0.982, 5.394, 3.171], [4.355, 5.525, 8.816], [8.107, 9.54, 1.584], [3.376, 4.147, 1.035], [8.143, 9.703, 4.682], [10.475, 7.333, 5.135], [0.272, 10.791, 4.524], [0.957, 1.283, 1.56], [1.651, 3.526, 7.324], [4.769, 8.156, 2.109], [1.675, 0.339, 9.085], [7.201, 2.28, 4.751], [4.566, 0.803, 2.608], [7.275, 7.145, 6.683], [9.627, 6.883, 0.611], [9.256, 0.955, 7.56]], "O": [[5.382, 4.018, 8.401], [8.554, 10.725, 2.972], [5.255, 1.365, 0.864], [10.934, 7.174, 7.012], [6.087, 9.982, 9.472], [4.297, 1.395, 4.427], [9.149, 6.445, 4.176], [1.864, 9.37, 9.112], [0.316, 2.768, 6.116], [2.928, 4.959, 7.59], [9.772, 0.244, 5.651], [7.825, 2.249, 6.982], [0.001, 0.335, 8.171], [8.324, 8.153, 10.741], [8.081, 10.978, 0.368], [4.579, 9.138, 7.637], [8.931, 3.026, 4.655], [1.307, 8.447, 0.407], [7.245, 0.41, 5.102], [4.23, 3.099, 2.619], [2.587, 10.765, 7.38], [3.022, 7.441, 6.099], [6.591, 9.059, 5.926], [1.779, 0.639, 5.084], [0.387, 5.383, 5.011], [5.262, 0.684, 7.055], [7.507, 8.536, 3.332], [1.647, 2.353, 8.679], [1.03, 7.377, 3.754], [3.726, 9.937, 5.188], [6.981, 4.28, 3.222], [3.198, 7.37, 8.901], [4.331, 7.578, 3.979], [5.853, 3.078, 5.698], [6.317, 8.832, 0.954], [0.073, 1.608, 3.433], [1.155, 0.307, 10.924], [3.518, 0.966, 9.545], [1.85, 3.61, 3.976], [1.955, 2.847, 1.008], [7.154, 8.173, 8.246], [0.587, 10.403, 2.542], [2.685, 5.411, 2.187], [3.249, 4.879, 10.266], [3.973, 9.8, 10.954], [6.231, 1.602, 9.289], [8.411, 5.961, 1.552], [4.026, 4.93, 4.851], [1.154, 9.198, 5.434], [10.064, 9.084, 4.194], [5.643, 6.689, 9.826], [5.259, 4.266, 0.704], [10.647, 4.209, 2.761], [2.781, 0.734, 2.225], [5.95, 6.668, 2.348], [9.835, 8.653, 1.577], [0.23, 6.525, 1.642], [3.829, 7.319, 0.775], [5.104, 10.043, 2.764], [3.088, 2.568, 6.253], [5.391, 6.466, 7.168], [10.247, 1.836, 0.903], [0.133, 4.534, 7.993], [6.471, 1.772, 3.025], [9.165, 1.896, 9.223], [8.101, 10.606, 7.785], [6.535, 6.442, 4.985], [2.712, 8.829, 2.646], [8.464, 5.833, 7.301], [8.814, 8.232, 5.99], [10.069, 6.22, 9.909], [7.703, 2.995, 0.674]], "Ti": [[6.313, 3.263, 1.781], [6.587, 8.213, 10.062], [6.178, 10.038, 7.513], [10.728, 3.159, 4.408], [3.549, 3.233, 4.459], [5.026, 0.431, 10.254], [3.492, 0.605, 5.998], [7.395, 6.067, 3.256], [2.891, 8.74, 7.545], [10.144, 5.965, 8.105], [2.737, 8.604, 4.547], [2.925, 8.436, 10.498], [8.713, 1.689, 10.962], [4.585, 6.463, 5.46], [6.086, 2.396, 7.697], [0.881, 8.568, 2.095]]}}, "run_times": ["melt and quench on the learned potential PET-MAD-S 1.6 (with VASP's single points, to correct its pressure), 6 runs (104 atoms): 4,145 to 6,263 s each on 4 vCPUs (AMD EPYC, Intel Xeon).", "r²SCAN+rVV10 relaxation in VASP, 6 runs (104 atoms): 454 to 1,644 s each on 16 vCPUs (AMD EPYC, Intel Xeon).", "r²SCAN response to a field in VASP, 4 runs (104 atoms): 1,837 to 4,402 s each on 16 vCPUs (AMD EPYC, Intel Xeon).", "r²SCAN response to a field in VASP (again, by damped steps, as the Born charges had missed their sum rule) (104 atoms): 4,666 s on 16 vCPUs (AMD EPYC).", "r²SCAN+rVV10 force constants in VASP, 4 runs (104 atoms): 670 to 1,038 s each on 16 vCPUs (AMD EPYC, Intel Xeon).", "r²SCAN+rVV10 elastic constants in VASP, 6 runs (104 atoms): 879 to 4,014 s each on 16 vCPUs (AMD EPYC, Intel Xeon).", "HSE06 levels in VASP, 4 runs (104 atoms): 205 to 499 s each on 16 vCPUs (AMD EPYC, Intel Xeon).", "r²SCAN optical spectrum in VASP, 4 runs (104 atoms): 530 to 1,083 s each on 16 vCPUs (AMD EPYC, Intel Xeon)."]}